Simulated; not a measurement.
{"formula": "C5H2S4", "space_group": "P2_12_12_1", "property": "effective masses", "method": {"name": "r²SCAN+rVV10 without spin–orbit coupling or phonons, as the bare bands' conductivity masses, averaged over each edge's carriers at 300 K", "program": "The DFT code and BoltzTraP2 26.3.1"}, "notes": ["A carrier's mass is the harmonic mean over directions.", "The distance to the next band is the least at one k-point, among the states within 0.1 eV of the edge.", "Values are capped at 50 mₑ. A heavier mass is only rough, and the interpolation's noise can make it far too light.", "Coordinates of k are in the reciprocal axes of the conventional cell."], "caution": "Some of these results are doubtful; see the notes after them.", "values": {"electron_mass_mₑ": 1.4, "electron_masses_by_direction_mₑ": {"along b": 0.61, "along a": 2.9, "along c": 9.7}, "electron_density_of_states_mass_mₑ": 2.6, "effective_density_of_conduction_states_at_300_K_per_cm3": 1.1e+20, "conduction_bottom_at": "near k = (0.46, 0, 0)", "distance_to_the_next_conduction_band_eV": 0.0, "hole_mass_mₑ": 3.2, "hole_masses_by_direction_mₑ": {"along a": 1.8, "along b": 2.6, "along c": "over 50"}, "hole_density_of_states_mass_mₑ": 4.5, "effective_density_of_valence_states_at_300_K_per_cm3": 2.4e+20, "valence_top_at": "zone-boundary point k = (0, 0, 0.5)", "distance_to_the_next_valence_band_eV": 0.0}, "structure": {"cell": {"a": 3.861, "b": 9.185, "c": 18.895}, "sites": [["C", "4a", -0.0013, 0.0816, 0.0813], ["C", "4a", 0.0938, 0.4688, 0.4622], ["C", "4a", 0.1416, 0.0336, 0.147], ["C", "4a", 0.1511, 0.8852, 0.153], ["C", "4a", 0.1699, 0.3164, 0.1501], ["H", "4a", 0.2016, 0.4718, 0.5149], ["H", "4a", 0.2446, 0.8202, 0.1965], ["S", "4a", -0.0114, 0.8057, 0.0782], ["S", "4a", 0.0289, 0.7693, 0.4293], ["S", "4a", 0.223, 0.8296, 0.7042], ["S", "4a", 0.2473, 0.5141, 0.6721]], "relaxed_in": "r²SCAN+rVV10", "starting_structure": "a measured one from the Crystallography Open Database"}, "ground_state": {"method": "r²SCAN+rVV10", "program": "dft", "energy_above_hull_meV_per_atom": 247, "magnetic_order": "none"}, "notes_on_the_results": {"notes": ["Holes, whose edge lies at the zone-boundary point k = (0, 0, 0.5): 1.80 mₑ along a, 2.61 along b and 790 along c, with a harmonic mean of 3.19. Their density-of-states mass, with all bands and valleys, is 4.46 mₑ. Two bands meet at the edge, to within 5 meV.", "The remaining notes are on the crystal's structure and ground state.", "In our tests on crystals of molecules, so narrow a gap in r²SCAN+rVV10 was typically 25 to 40% narrower than HSE06's, which may itself be too narrow."], "on_the_method": {"known_error": "We have no test on crystals of molecules or on bands as narrow as its holes', whose masses depend strongly on the functional, and whose real carriers often hop as small polarons."}}, "run_times": {"this_property": ["r²SCAN+rVV10 single point with band energies, 6 runs (44 atoms, 16 k-points): from 16 s (bands at 2 k-points) to 2.3 min (bands at 320 k-points) on 16 vCPUs (Intel Xeon), summing to 6.9 min.", "BoltzTraP2, band interpolation and Boltzmann transport (44 atoms, 10 bands, 314 irreducible k-points): 4 s on 4 vCPUs (AMD EPYC).", "Together these used 1.9 vCPU-hours."]}}